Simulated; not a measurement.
{"film": "amorphous In–Ga–Zn oxide (In:Ga:Zn = 1:4:1)", "defect": "an oxygen vacancy", "method": "Plane-wave PAW DFT in VASP 6.6.1, with the potentials In_d, Ga_d_GW, Zn, O and H, at 450 eV, in a periodic amorphous cell of about 72 metal atoms, made self-consistent at the one k-point (¼, ¼, ¼). Each run begins with a rough one in PBEsol, which in a charged cell gives a BRMIX warning, as it starts from neutral atoms. Every run is a single point at a structure that r²SCAN relaxed in our DFT code, in a cell that a learned potential had quenched. A defect's structure is a minimum from a search about one site. It needn't be the lowest there, nor its charge the stable one. The cell has one defect for about 100 O, and a uniform background cancels any charge. Its O are matched to the perfect film's by the least movement, which also names any vacant site, and a distance from the defect is from the nearest of that site and its H. r²SCAN and LAK are meta-GGAs, and HSE06 is a screened hybrid. A quadrupole coupling, as NMR sees it, is C_Q = eQV_zz/h, where V_zz is the largest principal value in size of the electric field gradient at the nucleus, with the atoms at rest and no spin. η is that tensor's asymmetry, from 0 to 1, and near 1 the sign of C_Q means little. Q is 2.85783 for ²H, −25.58 for ¹⁷O, 772 for ¹¹⁵In, 107 for ⁷¹Ga and 122 for ⁶⁷Zn, in mb (Pyykkö, Mol. Phys. 116, 1328, 2018), the last good to 8%. The cores are frozen, so their polarisation is left out. The atoms described are any H, any hydroxyl's O, the nearest metal to any H on metal and, where electrons are trapped, the nearby metal or pair of metals whose spheres gain most s electrons in r²SCAN. Beside an H, those must also match the metals that hold the electrons in our DFT code. If that leaves no O or no metal, the most changed one is added, which is that within 4 Å whose 1s level the defect moves most, up or down. In, Ga and Zn count as bonded to O within 2.65, 2.35 and 2.5 Å, and to H within 2.45, 2.2 and 2.25, and H to O within 1.3.", "film's_making": "The film is modelled by 8 cubic, periodic and stoichiometric cells of 174 atoms, with no surface and no hydrogen of their own. A learned potential cooled each from a melt, at 10 K/ps from 1,900 to 700 K, at no pressure. r²SCAN relaxed the cells to zero pressure, though a cube keeps a shear stress of about 1 GPa, and aged them: it put a vacancy (neutral, and +2) or a proton at each O, or a hydride beside each metal atom, relaxed, undid that and relaxed again, and kept any form that was over 0.04 eV lower with no O–O or metal–metal bond. A wider search can still find lower ones. A sputtered or ALD film isn't made so, and its structure may differ.", "known_errors": "Against PySCF's r²SCAN with all electrons in 11 small molecules, the gradients at In, Ga and Zn were on average 10 to 12% too small with the usual potentials, and 2 to 4% with semicore ones, which free the next s and p shells. With either they were about 4% too small at O, and 3% too large at H. In four cells of amorphous InGaZnO₄, semicore potentials raised In's by 10%, Ga's by 9% and Zn's by 4%. No value here is corrected for that. In five defects' cells with the usual potentials, a cutoff of 600 eV or four k-points moved an element's in r²SCAN by under 1% on average. No larger cell was tried, and no second code has repeated a film.", "lab_check": "Against seven measured couplings of Zn, Ga and O in crystalline oxides and hydroxides, r²SCAN's median miss was 20%, which misses our bar of 15%, LAK's 20% and HSE06's 18%. r²SCAN's were 20 to 26% too small at three Ga, 43% at the one Zn, and up to 17% too large at three O. With semicore potentials, which we tried afterwards, its median miss was 18%. We found none at In or H, or in a film.", "series": "Quadrupole couplings: oxygen vacancies in amorphous In–Ga–Zn oxide (In:Ga:Zn = 1:4:1)", "cell": {"name": "cell 6, site 145", "atoms_with_no_defect": "In12 Ga48 Zn12 O102", "side_Å": 13.08, "film's_density_g/cm³": 5.53}, "charge": "+2", "metals_about_the_vacant_site_in_the_perfect_film": "InGa2", "atoms_within_4_Å_of_the_defect_or_described_below,_by_their_numbers_in_this_cell,_xyz_in_Å": "the vacant site: 0.00 0.00 0.00; In 0: 0.92 1.57 -0.33; O 94: 0.57 0.53 1.77; Ga 21: -0.72 -1.80 -0.98; Ga 32: -0.42 -0.99 2.23; O 75: -1.16 2.04 -0.93; O 117: -0.56 -2.36 0.96; O 144: 1.27 -2.02 -1.09; O 107: -2.53 -1.09 -0.51; O 163: -1.00 -0.74 -2.56; O 95: 2.71 0.39 -0.83; O 114: -2.12 -0.06 2.36; In 1: -2.55 0.67 -1.89; Ga 35: 2.67 -1.15 -1.88; O 160: 1.32 3.06 1.03; O 153: 1.67 2.62 -2.11; In 10: 0.95 2.29 2.97; O 123: 1.91 -0.15 -3.40; In 5: -3.80 -0.22 1.11; O 164: -0.69 -3.53 -1.69", "about_this_form": ["The film doesn't go back once this defect is undone, so its changes include a lasting rearrangement."], "nuclei": [{"nucleus": "¹⁷O of atom 117", "is": "the most changed O within 4 Å", "neighbours_(and_how_many_O_each_metal_has)": "Ga at 1.88 Å (4 O), Ga at 1.96 Å (5 O), Ga at 2.02 Å (5 O)", "from_the_defect_Å": 2.61, "in_the_perfect_film": "Ga at 1.87 Å (4 O), Ga at 1.89 Å (5 O), Ga at 2.14 Å (6 O)", "moved_from_there_Å": 0.03, "in_the_perfect_film_in_r²SCAN": {"C_Q_MHz": 6.4, "η": 0.75}, "C_Q_MHz": {"r²SCAN": 7.49, "LAK": 7.1, "HSE06": 7.67}, "η": {"r²SCAN": 0.31, "LAK": 0.33, "HSE06": 0.31}}, {"nucleus": "⁷¹Ga of atom 21", "is": "the most changed metal within 4 Å", "neighbours": "O at 1.87, 1.93, 2.00, 2.00 and 2.02 Å; nearest metal Ga at 2.77 Å", "from_the_defect_Å": 2.17, "in_the_perfect_film": "O at 1.91, 1.94, 1.94, 2.03, 2.14 and 2.19 Å; nearest metal Ga at 2.82 Å", "moved_from_there_Å": 0.33, "in_the_perfect_film_in_r²SCAN": {"C_Q_MHz": 17.9, "η": 0.63}, "C_Q_MHz": {"r²SCAN": 15.9, "LAK": 15.9, "HSE06": 16.4}, "η": {"r²SCAN": 0.53, "LAK": 0.53, "HSE06": 0.55}}], "other_atoms_within_4_Å": {"columns": "the atom (and its neighbours), its distance from the defect in Å, C_Q in MHz in the perfect film in r²SCAN, the same here in r²SCAN, LAK and HSE06, and η here in r²SCAN", "rows": ["In 0 (5 O, was 4 O) 1.85 -177 102 100 109 0.97", "O 94 (In2Ga, was InGaZn) 1.93 5.65 6.95 6.53 7.17 0.17", "Ga 32 (4 O) 2.47 -18.9 -14.7 -14.8 -15.3 0.86", "O 75 (In2Ga) 2.52 5.51 6.86 6.36 7.16 0.45", "O 144 (Ga3) 2.62 4.88 5.95 5.55 6.15 0.21", "O 107 (In2Ga2) 2.80 3.70 4.67 4.53 4.69 0.21", "O 163 (InGa2) 2.84 5.03 5.36 5.13 5.42 0.75", "O 95 (InGa2, was Ga3) 2.86 4.03 6.16 5.82 6.35 0.64", "O 114 (InGa2) 3.17 5.55 6.06 5.57 6.34 0.10", "In 1 (6 O) 3.24 -133 -70 -68 -72 0.11", "Ga 35 (5 O, was 4 O) 3.46 28.5 21.9 22.2 22.5 0.54", "O 160 (In2Ga) 3.49 5.88 5.28 4.81 5.56 0.34", "O 153 (InGa2) 3.76 6.54 6.12 5.72 6.31 0.10", "In 10 (5 O) 3.86 179 257 252 271 0.33", "O 123 (Ga3) 3.91 3.82 4.83 4.55 4.96 0.57", "In 5 (5 O) 3.97 -144 134 133 141 0.56", "O 164 (Ga3) 3.98 5.68 5.49 5.16 5.69 0.05"]}, "run_times": ["r²SCAN ground state, with core levels and field gradients, in VASP, 2 runs (173 to 174 atoms): 537 to 579 s each on 16 vCPUs (Intel Xeon).", "LAK ground state, with core levels and field gradients, in VASP (173 atoms): 706 s on 16 vCPUs (Intel Xeon).", "HSE06 ground state, with core levels and field gradients, in VASP (173 atoms): 3,410 s on 16 vCPUs (AMD EPYC)."]}